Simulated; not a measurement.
{"formula": "Cs2BeBr4", "space_group": "P2_1/m", "property": "effective masses", "method": {"name": "r²SCAN+rVV10 without spin–orbit coupling or phonons, as the bare bands' conductivity masses, averaged over each edge's carriers at 300 K", "program": "The DFT code and BoltzTraP2 26.3.1", "known_error": "In our tests against HSE06 with spin–orbit coupling, r²SCAN's mean masses were 8% off for the electrons of 12 semiconductors and 13% off for the holes of nine, which were mostly too light."}, "notes": ["A carrier's mass is the harmonic mean over directions.", "The distance to the next band is the least at one k-point, among the states within 0.1 eV of the edge.", "Coordinates of k are in the reciprocal axes of the conventional cell.", "The remaining notes are on the crystal's structure and ground state.", "The gap of a halide in r²SCAN+rVV10 is typically 25 to 35% too narrow, by our tests."], "caution": "The crystal's structure or ground state is in some doubt; see the notes after the results.", "values": {"electron_mass_mₑ": 0.36, "electron_masses_by_direction_mₑ": {"along b": 0.37, "across that direction": 0.36}, "electron_density_of_states_mass_mₑ": 0.36, "effective_density_of_conduction_states_at_300_K_per_cm3": 5.4e+18, "conduction_bottom_at": "Γ", "distance_to_the_next_conduction_band_eV": 0.66, "hole_mass_mₑ": 1.6, "hole_masses_by_direction_mₑ": {"along b": 0.6, "at 7° from the normal to the bc plane": 9.0, "at 7° from c": 14}, "hole_density_of_states_mass_mₑ": 3.2, "effective_density_of_valence_states_at_300_K_per_cm3": 1.4e+20, "valence_top_at": "zone-boundary point k = (0.5, 0, 0)", "distance_to_the_next_valence_band_eV": 0.01}, "structure": {"cell": {"a": 7.029, "b": 7.319, "c": 9.74, "beta": 98.59}, "sites": [["Cs", "2e", 0.1966, 0.25, 0.379], ["Cs", "2e", 0.6891, 0.25, 0.9718], ["Be", "2e", 0.1868, 0.25, 0.7694], ["Br", "2e", 0.1917, 0.25, 0.0004], ["Br", "2e", 0.8924, 0.25, 0.6603], ["Br", "4f", 0.3362, 0.0058, 0.7121]], "relaxed_in": "r²SCAN+rVV10", "starting_structure": "a calculated one from the Alexandria database"}, "ground_state": {"method": "r²SCAN+rVV10", "program": "dft", "energy_above_hull_meV_per_atom": 16, "magnetic_order": "none"}, "notes_on_the_results": {"notes": ["The remaining notes are on the crystal's structure and ground state.", "The crystal lies 16 meV per atom above another structure of this formula, one built by analogy with a form of Cs₂ZnBr₄, in space group Pnma."]}, "run_times": {"this_property": ["r²SCAN+rVV10 single point with band energies, 6 runs (14 atoms, 24 k-points): from 10 s (bands at 32 k-points) to 55 s (bands at 320 k-points) on 16 vCPUs (Intel Xeon), summing to 2.5 min.", "BoltzTraP2, band interpolation and Boltzmann transport (14 atoms, 8 bands, 530 irreducible k-points): 24 s on 4 vCPUs (AMD EPYC).", "Together these used 41 vCPU-minutes."]}}